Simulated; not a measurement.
{"material": "amorphous Ge₃₆As₂₇P₇Te₃₀", "family": "infrared chalcogenide glasses", "design": {"base": "Ge", "second": "Te", "second_percent": 30, "third": "As", "third_percent": 27, "fourth": "P", "fourth_percent": 7}, "nominal_atomic_percent": {"As": 27.0, "Ge": 36.0, "P": 7.0, "Te": 30.0}, "method": "One cell of this glass, which learned potentials quenched from the melt and DFT then relaxed. One cell's values scatter about the glass's. The melts were cooled under a load, which was chosen to bring six trial glasses near their measured densities. So fast a quench leaves more disorder than a real glass has, and the composition may really crystallise or unmix. VASP then calculated the cells in r²SCAN+rVV10 at one k-point, without spin. A learned potential proposes how the ions follow a strain or a field, and directions in which it slides are pinned. That can leave one cell's modulus a fifth too high. The moduli are Voigt's averages, an upper bound. Neighbours are counted within 0.4 Å of the sum of their covalent radii but not across four-membered rings, and their means are over the atoms. The mean bond length averages each kind of bond's median. The formation energy is from the elements' crystals and molecules, with no correction. The electrons' responses are plain r²SCAN's. The spectrum is of independent electrons on a finer mesh, with the empty bands raised by HSE06's shift. Tauc's line is fitted where α is 100,000 to 400,000 per cm. The index is at 1550 nm, from that spectrum alone. The index leaves out the defects' absorption, below the Tauc gap or under 0.25 eV in r²SCAN. A nearly gapless cell's index can be a fifth from the others'.", "check_against_measurements": {"summary": "Against measurements on chalcogenide films and glasses, this method's mean error, and its root-mean-square error in a change, were: density 3% low and 4% (32 cases, and 1 with no value); Young's modulus 14% low and 20% (32 cases); index 7% high and 11% (18 cases); dielectric constant κ 4% high and 24% (8 cases, and 2 with no value); Tauc gap 22% low and 29% (27 cases). Over amorphous materials of all sorts, they were 1% high and 2% for 50 bond lengths, and 1% high and 13% for 53 coordination numbers. Between like materials the Tauc gap did no better than predicting no change. There were too few cases to judge dielectric constant κ. No formation energy or thermal conductivity was compared.", "properties": {"density": {"bar": "met", "least_change_taken_as_resolved": "10%"}, "Young's modulus": {"bar": "missed, with an error in a change of 20%, against a bar of 13% and 44% for predicting no change", "least_change_taken_as_resolved": "22%"}, "refractive index": {"bar": "missed, with an error in a change of 11%, against a bar of 3.5% and 22% for predicting no change", "least_change_taken_as_resolved": "13%"}, "mean bond length": {"bar": "missed, with an error in a change of 2.7% among films, against a bar of 2% and 22% for predicting no change", "least_change_taken_as_resolved": "4%"}, "mean coordination number": {"bar": "missed, with an error in a change of 13% (15% among films), against a bar of 10% and 69% for predicting no change", "least_change_taken_as_resolved": "17%"}}, "failed": {"Tauc gap, between like materials": "an error in a change of 29%, against a bar of 9% and 24% for predicting no change"}}, "atoms_in_the_cell": {"As": 27, "Ge": 36, "P": 7, "Te": 30}, "density_g_per_cm3": 5.09, "youngs_modulus_gpa": 30.737, "mean_coordination": 3.14, "mean_bond_length_angstrom": 2.569, "formation_energy_ev_per_atom": 0.1, "refractive_index": 4.585, "bulk_modulus_gpa": 24.226, "shear_modulus_gpa": 11.927, "hse06_gap_between_levels_at_gamma_ev": 0.351, "failures": ["It gave no response to a field. Its gap in r²SCAN is under 0.25 eV, which is too narrow for a finite field."], "structure_from_the_learned_potential": {"cubic_cell_side_angstrom": 14.169, "positions_angstrom": {"As": [[3.632, 9.679, 0.376], [12.567, 7.259, 1.647], [4.199, 13.971, 9.857], [3.801, 8.084, 3.427], [0.655, 1.865, 10.058], [11.631, 8.397, 5.205], [10.079, 13.133, 5.831], [9.557, 13.217, 9.947], [13.541, 0.835, 5.917], [13.368, 0.044, 10.761], [9.489, 6.023, 3.349], [13.845, 9.222, 0.734], [2.069, 6.604, 2.297], [9.719, 1.43, 4.986], [12.211, 13.283, 7.157], [6.795, 11.645, 7.933], [11.328, 4.459, 2.592], [12.54, 4.874, 11.676], [5.388, 10.382, 10.961], [10.662, 8.265, 2.896], [5.687, 6.523, 3.115], [4.205, 9.255, 9.051], [5.864, 5.19, 7.113], [12.467, 4.55, 4.855], [2.684, 13.127, 12.582], [6.22, 12.572, 10.19], [5.02, 12.471, 6.405]], "Ge": [[4.131, 0.089, 0.17], [2.719, 1.677, 4.463], [10.656, 6.15, 5.515], [8.507, 13.409, 7.743], [3.431, 4.387, 7.533], [9.775, 2.548, 2.682], [12.628, 1.382, 12.766], [13.248, 3.693, 9.626], [2.27, 9.082, 10.666], [13.01, 8.901, 12.498], [9.757, 10.095, 13.594], [3.315, 10.727, 12.296], [5.197, 1.85, 10.759], [0.134, 7.695, 10.622], [10.833, 10.946, 9.394], [4.739, 7.744, 13.447], [6.347, 2.8, 4.245], [3.392, 11.023, 7.533], [0.281, 10.117, 7.084], [5.208, 5.964, 10.322], [11.727, 2.511, 5.994], [1.059, 14.048, 1.884], [1.764, 6.147, 13.007], [11.496, 0.247, 9.209], [5.752, 7.712, 6.851], [8.718, 12.768, 1.995], [1.151, 9.897, 3.589], [5.142, 4.847, 4.82], [6.154, 10.513, 0.71], [4.742, 0.438, 7.565], [7.112, 1.296, 7.542], [8.227, 8.331, 7.943], [0.824, 1.961, 7.609], [11.955, 13.797, 0.376], [4.77, 13.531, 2.551], [7.052, 7.906, 12.557]], "P": [[3.413, 7.207, 11.611], [3.109, 1.988, 6.869], [2.328, 9.652, 5.883], [5.003, 0.934, 4.306], [3.358, 7.723, 5.725], [1.647, 8.054, 0.409], [8.011, 2.778, 5.934]], "Te": [[11.016, 7.444, 13.396], [7.742, 12.286, 13.668], [2.432, 1.887, 1.004], [5.919, 1.631, 13.238], [8.946, 9.3, 10.329], [11.92, 11.231, 11.902], [0.106, 3.549, 13.147], [7.418, 3.438, 2.004], [13.401, 11.246, 4.955], [9.621, 0.932, 0.633], [10.925, 2.778, 8.566], [2.486, 12.731, 3.617], [7.463, 2.603, 9.737], [1.25, 12.043, 8.617], [12.911, 0.687, 2.629], [7.821, 8.44, 0.905], [6.973, 5.283, 12.286], [9.596, 9.912, 6.245], [10.648, 3.068, 12.122], [11.02, 11.211, 1.6], [3.528, 3.844, 10.359], [7.212, 8.077, 4.563], [12.976, 8.406, 8.397], [9.595, 6.031, 7.868], [2.61, 4.432, 4.506], [6.14, 11.369, 3.219], [3.932, 5.436, 0.404], [0.613, 12.449, 14.022], [0.314, 4.645, 7.568], [0.081, 7.402, 4.126]]}}, "structure_relaxed_by_dft": {"cubic_cell_side_angstrom": 14.149, "positions_angstrom": {"As": [[3.53, 9.68, 0.277], [12.468, 7.19, 1.677], [4.239, 13.879, 9.859], [3.755, 8.092, 3.448], [0.702, 1.896, 10.091], [11.532, 8.438, 5.174], [10.086, 13.221, 5.776], [9.571, 13.196, 9.928], [13.52, 0.926, 5.912], [13.386, 0.086, 10.804], [9.449, 5.867, 3.475], [13.72, 9.182, 0.808], [2.053, 6.589, 2.306], [9.739, 1.523, 5.06], [12.215, 13.338, 7.12], [6.84, 11.593, 7.888], [11.328, 4.413, 2.676], [12.599, 4.996, 11.733], [5.312, 10.32, 10.859], [10.508, 8.182, 2.88], [5.705, 6.606, 3.117], [4.134, 9.251, 8.946], [5.94, 5.218, 7.082], [12.496, 4.591, 4.912], [2.476, 13.098, 12.501], [6.252, 12.481, 10.177], [5.074, 12.431, 6.375]], "Ge": [[4.006, 0.016, 0.091], [2.66, 1.747, 4.439], [10.655, 6.161, 5.6], [8.535, 13.402, 7.708], [3.493, 4.389, 7.509], [9.814, 2.501, 2.681], [12.616, 1.432, 12.846], [13.308, 3.778, 9.69], [2.178, 9.051, 10.559], [12.985, 8.797, 12.513], [9.828, 10.052, 13.61], [3.213, 10.721, 12.151], [5.202, 1.799, 10.789], [0.086, 7.578, 10.545], [10.704, 10.833, 9.544], [4.678, 7.817, 13.27], [6.329, 2.768, 4.143], [3.367, 11.048, 7.473], [0.233, 10.156, 7.025], [5.148, 6.008, 10.137], [11.732, 2.607, 6.112], [0.96, 13.918, 2.022], [1.771, 6.179, 13.081], [11.542, 0.255, 9.224], [5.668, 7.749, 6.818], [8.792, 12.671, 1.951], [1.248, 9.926, 3.594], [5.179, 4.846, 4.782], [6.135, 10.663, 0.418], [4.74, 0.431, 7.555], [7.105, 1.287, 7.523], [8.188, 8.256, 8.001], [0.869, 2.01, 7.633], [11.941, 13.576, 0.271], [4.626, 13.446, 2.49], [7.05, 7.911, 12.458]], "P": [[3.309, 7.174, 11.494], [3.142, 2.019, 6.826], [2.291, 9.643, 5.892], [4.926, 0.943, 4.157], [3.294, 7.705, 5.722], [1.635, 8.111, 0.501], [7.941, 2.798, 5.904]], "Te": [[10.961, 7.326, 13.407], [8.001, 12.342, 13.507], [2.265, 1.766, 1.009], [5.742, 1.762, 13.321], [8.953, 9.031, 10.568], [11.936, 11.171, 11.936], [0.182, 3.556, 13.158], [7.458, 3.509, 1.961], [13.397, 11.274, 4.863], [9.628, 0.844, 0.646], [10.957, 2.812, 8.731], [2.422, 12.761, 3.869], [7.521, 2.43, 9.829], [1.222, 12.129, 8.527], [12.73, 0.465, 2.633], [7.779, 8.479, 0.785], [7.194, 5.374, 11.802], [9.619, 9.912, 6.37], [10.68, 3.204, 12.13], [11.067, 11.065, 1.692], [3.56, 3.809, 10.297], [7.249, 8.082, 4.637], [12.969, 8.343, 8.272], [9.681, 6.023, 8.004], [2.624, 4.495, 4.535], [6.085, 11.339, 3.018], [4.035, 5.538, 0.36], [0.72, 12.165, 0.072], [0.363, 4.711, 7.589], [0.056, 7.416, 4.066]]}}, "run_times": ["melt and quench on a learned NEP in LAMMPS, and an anneal on PET-MAD-S 1.6, 6 runs (100 atoms): 795 to 1,470 s each on 4 vCPUs (AMD EPYC, Intel Xeon).", "r²SCAN+rVV10 relaxation in VASP, 6 runs (100 atoms): 308 to 1,675 s each on 16 vCPUs (AMD EPYC, Intel Xeon).", "r²SCAN response to a field in VASP, 3 runs (100 atoms): 1,184 to 3,039 s each on 16 vCPUs (AMD EPYC, Intel Xeon).", "r²SCAN+rVV10 force constants in VASP, 3 runs (100 atoms): 352 to 582 s each on 16 vCPUs (AMD EPYC, Intel Xeon).", "r²SCAN+rVV10 elastic constants in VASP, 6 runs (100 atoms): 618 to 1,393 s each on 16 vCPUs (AMD EPYC).", "HSE06 levels in VASP, 4 runs (100 atoms): 132 to 223 s each on 16 vCPUs (AMD EPYC).", "r²SCAN optical spectrum in VASP, 4 runs (100 atoms): 368 to 599 s each on 16 vCPUs (AMD EPYC).", "r²SCAN response to a field in VASP, with no result: 127 s on 16 vCPUs (AMD EPYC)."]}